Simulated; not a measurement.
{"formula": "Sr4Ti3Nb2O15", "space_group": "R-3m", "property": "infrared spectrum", "method": {"name": "r²SCAN, from the harmonic vibrations at Γ and the Born charges", "program": "dft", "known_error": "In our tests of r²SCAN on 200 measured infrared and Raman lines of 41 crystals, half of the frequencies were within 1.6% and nine in ten within 7%, soft ones worst, but no intensity was compared with a measurement."}, "notes": ["By symmetry, the optical modes are 8A1g + 10Eg, seen in Raman spectra alone; 10A2u + 13Eu, seen in infrared spectra alone; and 3A1u + 2A2g, seen in neither.", "Only a few kinds of bond are examined in naming a mode's motion, so it may also stretch others.", "The lines are at their harmonic, transverse frequencies, and a negative one is imaginary. Stability away from Γ wasn't calculated. Intensities are areas, averaged over directions and for a mole of the formula as it's written. A relative one has the largest as 100, and is null where symmetry forbids the line. Brackets give the direction of the field that is absorbed. Only the main shares of the kinetic energy are given.", "The remaining notes are on the crystal's structure and ground state.", "The gap in r²SCAN is typically 20 to 30% too narrow, by our tests."], "caution": "Some of these results are doubtful; see the notes after them.", "values": {"infrared_active_lines": 23, "strongest_line_cm-1": null, "as_calculated_for_the_unstable_structure": {"strongest_line_cm-1": null, "its_intensity_km_per_mol": null, "total_intensity_km_per_mol": 57434, "highest_polar_longitudinal_frequency_cm-1": 933, "lines": [{"frequency_cm-1": -132, "symmetry": "Eu (⊥ c)", "relative_intensity": 100, "raman_active": false, "kinetic_energy": "O 67%, Ti 20%", "motion": "stretches Ti–O"}, {"frequency_cm-1": -129, "symmetry": "A2u (∥ c)", "relative_intensity": 50, "raman_active": false, "kinetic_energy": "O 66%, Ti 19%", "motion": "stretches Ti–O and Nb–O"}, {"frequency_cm-1": 8, "symmetry": "A2g", "relative_intensity": null, "raman_active": false, "kinetic_energy": "O 100%"}, {"frequency_cm-1": 65, "symmetry": "Eu (⊥ c)", "relative_intensity": 0, "raman_active": false, "kinetic_energy": "O 98%"}, {"frequency_cm-1": 67, "symmetry": "A1u", "relative_intensity": null, "raman_active": false, "kinetic_energy": "O 100%"}, {"frequency_cm-1": 89, "symmetry": "Eg", "relative_intensity": null, "raman_active": true, "kinetic_energy": "Sr 84%"}, {"frequency_cm-1": 90, "symmetry": "Eg", "relative_intensity": null, "raman_active": true, "kinetic_energy": "O 94%"}, {"frequency_cm-1": 103, "symmetry": "Eu (⊥ c)", "relative_intensity": 0, "raman_active": false, "kinetic_energy": "Sr 80%"}, {"frequency_cm-1": 109, "symmetry": "A1g", "relative_intensity": null, "raman_active": true, "kinetic_energy": "Sr 94%"}, {"frequency_cm-1": 118, "symmetry": "A2u (∥ c)", "relative_intensity": 0, "raman_active": false, "kinetic_energy": "Sr 93%"}, {"frequency_cm-1": 129, "symmetry": "Eg", "relative_intensity": null, "raman_active": true, "kinetic_energy": "Sr 98%"}, {"frequency_cm-1": 134, "symmetry": "A1g", "relative_intensity": null, "raman_active": true, "kinetic_energy": "Sr 97%"}, {"frequency_cm-1": 137, "symmetry": "Eu (⊥ c)", "relative_intensity": 0, "raman_active": false, "kinetic_energy": "Sr 60%, Nb 22%"}, {"frequency_cm-1": 151, "symmetry": "A2u (∥ c)", "relative_intensity": 0, "raman_active": false, "kinetic_energy": "Sr 63%, Ti 19%"}, {"frequency_cm-1": 158, "symmetry": "Eu (⊥ c)", "relative_intensity": 0, "raman_active": false, "kinetic_energy": "O 78%"}, {"frequency_cm-1": 165, "symmetry": "Eg", "relative_intensity": null, "raman_active": true, "kinetic_energy": "O 94%"}, {"frequency_cm-1": 175, "symmetry": "A1u", "relative_intensity": null, "raman_active": false, "kinetic_energy": "O 100%"}, {"frequency_cm-1": 204, "symmetry": "A2g", "relative_intensity": null, "raman_active": false, "kinetic_energy": "O 100%"}, {"frequency_cm-1": 236, "symmetry": "Eu (⊥ c)", "relative_intensity": 0, "raman_active": false, "kinetic_energy": "O 80%"}, {"frequency_cm-1": 237, "symmetry": "A2u (∥ c)", "relative_intensity": 0, "raman_active": false, "kinetic_energy": "Ti 34%, O 32%, Nb 32%"}, {"frequency_cm-1": 240, "symmetry": "Eu (⊥ c)", "relative_intensity": 0, "raman_active": false, "kinetic_energy": "Ti 37%, O 35%, Nb 22%"}, {"frequency_cm-1": 244, "symmetry": "Eg", "relative_intensity": null, "raman_active": true, "kinetic_energy": "Ti 46%, Nb 35%"}, {"frequency_cm-1": 245, "symmetry": "A1g", "relative_intensity": null, "raman_active": true, "kinetic_energy": "Ti 40%, O 32%, Nb 24%"}, {"frequency_cm-1": 246, "symmetry": "A1u", "relative_intensity": null, "raman_active": false, "kinetic_energy": "O 100%"}, {"frequency_cm-1": 328, "symmetry": "Eg", "relative_intensity": null, "raman_active": true, "kinetic_energy": "O 97%"}, {"frequency_cm-1": 330, "symmetry": "Eu (⊥ c)", "relative_intensity": 0, "raman_active": false, "kinetic_energy": "O 98%"}, {"frequency_cm-1": 363, "symmetry": "Eg", "relative_intensity": null, "raman_active": true, "kinetic_energy": "Nb 52%, Ti 38%"}, {"frequency_cm-1": 368, "symmetry": "A1g", "relative_intensity": null, "raman_active": true, "kinetic_energy": "Nb 56%, Ti 26%, O 17%"}, {"frequency_cm-1": 389, "symmetry": "A2u (∥ c)", "relative_intensity": 0, "raman_active": false, "kinetic_energy": "Ti 63%, O 33%"}, {"frequency_cm-1": 394, "symmetry": "Eu (⊥ c)", "relative_intensity": 0, "raman_active": false, "kinetic_energy": "Ti 77%, O 19%", "motion": "stretches Ti–O"}, {"frequency_cm-1": 418, "symmetry": "Eu (⊥ c)", "relative_intensity": 0, "raman_active": false, "kinetic_energy": "O 87%"}, {"frequency_cm-1": 436, "symmetry": "Eg", "relative_intensity": null, "raman_active": true, "kinetic_energy": "O 97%"}, {"frequency_cm-1": 438, "symmetry": "A2u (∥ c)", "relative_intensity": 0, "raman_active": false, "kinetic_energy": "O 72%, Ti 20%"}, {"frequency_cm-1": 442, "symmetry": "A1g", "relative_intensity": null, "raman_active": true, "kinetic_energy": "O 85%"}, {"frequency_cm-1": 467, "symmetry": "Eg", "relative_intensity": null, "raman_active": true, "kinetic_energy": "O 97%", "motion": "stretches Ti–O"}, {"frequency_cm-1": 469, "symmetry": "A2u (∥ c)", "relative_intensity": 0, "raman_active": false, "kinetic_energy": "O 75%, Ti 20%"}, {"frequency_cm-1": 473, "symmetry": "A1g", "relative_intensity": null, "raman_active": true, "kinetic_energy": "O 77%, Ti 21%"}, {"frequency_cm-1": 497, "symmetry": "Eu (⊥ c)", "relative_intensity": 0, "raman_active": false, "kinetic_energy": "O 96%", "motion": "stretches Ti–O"}, {"frequency_cm-1": 531, "symmetry": "Eu (⊥ c)", "relative_intensity": 24, "raman_active": false, "kinetic_energy": "O 99%", "motion": "stretches Nb–O"}, {"frequency_cm-1": 533, "symmetry": "A2u (∥ c)", "relative_intensity": 10, "raman_active": false, "kinetic_energy": "O 100%", "motion": "stretches Ti–O"}, {"frequency_cm-1": 541, "symmetry": "Eg", "relative_intensity": null, "raman_active": true, "kinetic_energy": "O 98%", "motion": "stretches Nb–O and Ti–O"}, {"frequency_cm-1": 554, "symmetry": "Eu (⊥ c)", "relative_intensity": 0, "raman_active": false, "kinetic_energy": "O 99%", "motion": "stretches Nb–O"}, {"frequency_cm-1": 801, "symmetry": "A1g", "relative_intensity": null, "raman_active": true, "kinetic_energy": "O 92%", "motion": "stretches Ti–O"}, {"frequency_cm-1": 824, "symmetry": "A2u (∥ c)", "relative_intensity": 0, "raman_active": false, "kinetic_energy": "O 91%", "motion": "stretches Ti–O"}, {"frequency_cm-1": 860, "symmetry": "A1g", "relative_intensity": null, "raman_active": true, "kinetic_energy": "O 96%", "motion": "stretches Ti–O and Nb–O"}, {"frequency_cm-1": 927, "symmetry": "A2u (∥ c)", "relative_intensity": 0, "raman_active": false, "kinetic_energy": "O 98%", "motion": "stretches Nb–O"}]}}, "structure": {"cell": {"a": 5.551, "c": 34.091}, "sites": [["Sr", "6c", 0, 0, 0.0988], ["Sr", "6c", 0, 0, 0.3013], ["Ti", "3a", 0, 0, 0], ["Ti", "6c", 0, 0, 0.4], ["Nb", "6c", 0, 0, 0.2001], ["O", "9d", 0.5, 0, 0.5], ["O", "18h", 0.1634, 0.8366, 0.2357], ["O", "18h", 0.1666, 0.8334, 0.0331]], "relaxed_in": "r²SCAN", "starting_structure": "a calculated one from the Materials Project"}, "ground_state": {"method": "r²SCAN", "program": "dft", "energy_above_hull_meV_per_atom": 31, "magnetic_order": "none"}, "notes_on_the_results": {"notes": ["The mode at 132i cm⁻¹ would give the strongest line if its frequency were real. No line or strength counts as a value, since the structure is unstable.", "The Born charges, as means over directions and each element's atoms, are 2.49 for Sr, 7.27 for Ti, 8.98 for Nb and −3.31 for O. A line's dipole needn't follow from the mean Born charges, since their principal values run from −7.17 to −1.35 for O.", "An imaginary frequency means that in r²SCAN the crystal would distort along that vibration. Moving the atoms along the vibration at 132i cm⁻¹ would lower the space group to Cm or C2, or further, depending on how its components are combined."]}, "run_times": {"this_property": ["r²SCAN DFPT Γ-point phonons, permittivity and Born charges with their ground state (24 atoms, 50 k-points, further k-points of its own for the field's response): 70 s on 16 vCPUs (AMD EPYC)."]}}